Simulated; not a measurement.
{"formula": "V3Mo(PO4)6", "space_group": "P1", "property": "band gap and magnetic moments under pressure", "method": {"name": "r²SCAN+U (U = 1 eV on V and 2.7 eV on Mo), from cells of slightly less and more volume with the shape and atoms relaxed, at 0 K", "program": "dft", "known_error": "In our tests of r²SCAN on nine mostly stiff crystals without moments, the gap's dE/d ln V was on average 1.0 eV from the measured one and its dE/dP 7 meV per GPa, though a soft crystal's error per GPa can be many times that, and those tests say nothing of a magnet's slopes."}, "notes": ["The remaining notes are on the crystal's structure and ground state.", "The gap in r²SCAN+U may be too narrow, but a U on Mo or W can also open a gap in a crystal that is really a metal.", "r²SCAN+U can choose the wrong magnetic order, or give one to a crystal that really has none.", "A U can give moments to a compound with one d electron that really has none, as it does the metal SrVO₃, and VO₂, whose ions really pair.", "With a U, an order of the d orbitals can distort a crystal far more than it really does."], "caution": "Some of these results are doubtful; see the notes after them.", "values": {"gap_slope_with_pressure_meV_per_GPa": null, "gap_slope_with_log_volume_eV": null, "least_direct_gap_slope_with_log_volume_eV": -0.88, "log_moment_slope_with_log_volume": 0.49, "hydrostatic_bulk_modulus_GPa": 61.6}, "structure": {"cell": {"a": 8.342, "b": 8.363, "c": 8.672, "alpha": 90.19, "beta": 118.56, "gamma": 119.85}, "sites": [["V", "1a", 0, 0, 0], ["V", "1a", 0.006, 0.5035, 0.5094], ["V", "1a", 0.5623, 0.7744, 0.3469], ["Mo", "1a", 0.5726, 0.2789, 0.8537], ["P", "1a", 0.0565, 0.881, 0.6749], ["P", "1a", 0.0698, 0.6706, 0.1798], ["P", "1a", 0.5015, 0.3881, 0.1816], ["P", "1a", 0.5022, 0.6181, 0.678], ["P", "1a", 0.7803, 0.1027, 0.1784], ["P", "1a", 0.8012, 0.1719, 0.6821], ["O", "1a", 0.0195, 0.8215, 0.1393], ["O", "1a", 0.0375, 0.8873, 0.8419], ["O", "1a", 0.0857, 0.6389, 0.3606], ["O", "1a", 0.1029, 0.7251, 0.6626], ["O", "1a", 0.2353, 0.0732, 0.6882], ["O", "1a", 0.2782, 0.5453, 0.6534], ["O", "1a", 0.2997, 0.7477, 0.2128], ["O", "1a", 0.3168, 0.1913, 0.1592], ["O", "1a", 0.4565, 0.5435, 0.1999], ["O", "1a", 0.4736, 0.6408, 0.4931], ["O", "1a", 0.5257, 0.392, 0.0184], ["O", "1a", 0.5477, 0.4622, 0.7144], ["O", "1a", 0.6019, 0.1089, 0.011], ["O", "1a", 0.6199, 0.156, 0.7001], ["O", "1a", 0.6572, 0.9071, 0.2074], ["O", "1a", 0.6779, 0.8093, 0.8329], ["O", "1a", 0.684, 0.0086, 0.509], ["O", "1a", 0.7201, 0.4469, 0.3594], ["O", "1a", 0.8356, 0.8089, 0.4953], ["O", "1a", 0.908, 0.2696, 0.3509], ["O", "1a", 0.9078, 0.4789, 0.0248], ["O", "1a", 0.9197, 0.3662, 0.6498], ["O", "1a", 0.945, 0.1049, 0.1426], ["O", "1a", 0.9777, 0.1701, 0.8529]], "relaxed_in": "r²SCAN+U (U = 1 eV on V and 2.7 eV on Mo)", "starting_structure": "a guess, made by putting other elements into a known structure and scaling its cell"}, "ground_state": {"method": "r²SCAN+U", "program": "dft", "energy_above_hull_meV_per_atom": 29, "band_gap_eV": 0.54, "magnetic_order": "ferromagnetic"}, "notes_on_the_results": {"notes": ["With 2% less and more volume (steps of 0.02 in ln V), and the shape and atoms relaxed, in the same magnetic order, the pressure changes by +1.26 and −1.20 GPa, which is a bulk modulus of 61.6 GPa. Each 1% of volume changes a by 0.28%, b by 0.29% and c by 0.33%, and the angles too.", "The r²SCAN+U gap changes by +14 meV when squeezed and by −22 meV when stretched. Those make no single slope. The squeezed side alone gives a dE/d ln V of −0.69 eV and the stretched side −1.10, and neither counts as a result.", "The least direct gap changes by +15 meV when squeezed and by −20 meV when stretched, so its dE/d ln V is −0.88 eV and its dE/dP is 14.3 meV per GPa.", "The integral of the spin density's size, which is 0.11 μB per atom, changes by −0.88% when squeezed and by +1.09% when stretched, so d ln m/d ln V is 0.49. The net moment doesn't change.", "A slope of under 1 eV in the volume is within the method's error, so even its sign is unsure.", "The remaining notes are on the crystal's structure and ground state.", "The crystal's relaxation began in space group R3 with 34 atoms in the primitive cell, and didn't keep that symmetry.", "Started from a learned potential's guess instead, DFT relaxes the crystal into another form, with space group P1 and 13.03 Å³ per atom, which is 12 meV per atom lower, and which the energy above the hull doesn't count."]}, "run_times": {"this_property": ["r²SCAN+U relaxation in a fixed cell, 9 runs (34 atoms, 108 k-points, spin-polarised): from 2.2 min (1 step) to 13 min (8 steps) on 16 vCPUs, summing to 68 min.", "r²SCAN+U single point with band energies, 3 runs (34 atoms, 108 k-points, spin-polarised): from 2.0 min (bands at 49 k-points) to 2.2 min (bands at 50 k-points) on 16 vCPUs (AMD EPYC), summing to 6.2 min.", "Together these used 20 vCPU-hours."]}}